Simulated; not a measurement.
{"formula": "SrPdSnGe2", "space_group": "I4mm", "property": "surface energy and work function", "of": {"face": "(1 0 1)", "terminations": ["Sr, with Ge at 1.08 Å beneath it as cut", "Ge, with Sn at 0.65 Å beneath it as cut"]}, "method": {"name": "r²SCAN on a slab", "program": "dft", "known_error": "In our r²SCAN tests, work functions were 0.2 eV too low on average and up to 0.7 (37 faces of 16 crystals), and five elements' mean surface energies within 21% of measurement; compounds' are untested."}, "notes": ["The surface stress is rough: in our test on one face of a metal, it went from 0.8 to 1.9 N/m with the mesh and the thickness.", "The slab's two sides differ, so its energy and stress are their means, and any pair of numbers is in the order of the terminations.", "The slab is bare and stoichiometric. A learned potential (PET-OMat) chose its cut and starting positions, from which r²SCAN relaxed it, with its middle held. A reconstruction may have been missed, and no other thickness was tried.", "The values leave out spin–orbit coupling."], "structure": {"cell": {"a": 4.649, "c": 10.48}, "sites": [["Sr", "2a", 0, 0, 0], ["Pd", "2a", 0, 0, 0.3496], ["Sn", "2a", 0, 0, 0.6025], ["Ge", "4b", 0, 0.5, 0.2554]], "relaxed_in": "r²SCAN", "starting_structure": "a calculated one from the Open Quantum Materials Database", "slab": {"atoms": 20, "thickness_A": 17.0, "surface_cell": {"a": 4.65, "b": 6.19, "gamma": 112.1}}}, "values": {"mean_surface_energy_J_per_m2": 0.86, "work_function_eV": [2.14, 4.5], "mean_tensile_surface_stress_averaged_over_directions_N_per_m": 1.1, "outer_atoms_move_out_from_slab_middle_A": [{"Sr": -0.3}, {"Ge": -0.11}]}, "ground_state": {"method": "r²SCAN", "program": "dft", "energy_above_hull_meV_per_atom": 31, "magnetic_order": "none"}, "notes_on_the_results": {"notes": ["The cut breaks 15.0 Sr–Ge (3.46 to 3.55 Å), 7.5 Sr–Pd (3.65 Å), 7.5 Sr–Sn (3.46 Å), 3.8 Pd–Ge (2.53 Å) and 3.8 Sn–Ge (2.82 Å) bonds per nm², for the two new faces together.", "Another cut of this face gives 0.83 J/m², as the mean of its two sides."]}, "run_times": {"this_property": ["The learned potential PET-OMat, first guess at the structure, which DFT may not use (5 atoms): 8 s on 4 vCPUs (AMD EPYC).", "The learned potential PET-OMat, screening and relaxations of candidate slabs, 4 runs (at most 112 atoms): from 31 s (1 face) to 3.5 min (12 faces) on 16 vCPUs (AMD EPYC), summing to 5.3 min.", "r²SCAN relaxation in a fixed cell, 5 runs (cell with vacuum): from 25 s (15 atoms, 64 k-points, 4 steps) to 2.8 min (40 atoms, 32 k-points, 5 steps) on 16 vCPUs, summing to 5.4 min.", "r²SCAN single point, 7 runs: from 27 s (5 atoms, 2,016 k-points) to 86 s (40 atoms, 60 k-points, cell with vacuum) on 16 vCPUs (AMD EPYC), summing to 5.0 min.", "r²SCAN single point, 3 runs: from 83 s (15 atoms, 144 k-points, cell with vacuum) to 1.8 min (5 atoms, 2,304 k-points) on 4 vCPUs (Intel Xeon), summing to 4.6 min.", "Together these used 4.5 vCPU-hours.", "These runs were for 5 cuts of its faces together."]}}